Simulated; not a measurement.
{"formula": "Co2AsP", "space_group": "Pmn2_1", "property": "relaxed structure and formation energy", "method": {"name": "r²SCAN", "program": "dft", "known_error": "On magnetic metals in our tests, it missed measured formation enthalpies by 0.08 eV per atom and volumes by 2% on average. Its competing phases and elements may have used any of our builds. Put on one zero, their energies agreed within 0.13 meV per atom in nine of ten, but about one magnetic run in fifty ended in another state."}, "notes": ["A learned potential took the relaxation's first steps, and DFT finished it. No distortion of lower symmetry was looked for, except any that an order of spins or orbitals brings, so the crystal may be unstable against one.", "The hull is built from a list of measured and predicted phases of these elements, in the same method. Most of those were relaxed by a learned potential and then loosely by DFT, which in a few left the potential's cell as it was.", "In our tests the cohesive energies of 22 transition metals missed by 0.4 eV per atom on average, and a compound carries its elements' errors in proportion.", "The states at the Fermi level are averaged over about 0.1 eV.", "A label such as Co1 counts that element's sites, in the structure's order.", "Our list of phases has no other structure of this formula, so none was compared.", "r²SCAN puts the magnetic metals Cr, Fe and Co too low in energy beside many of their compounds, so one that has been made can seem unstable, most of all where that element is among its competing phases. In our tests, the formation energies of CoSb, Co₂P, Zr₂Co, HfCo₂, FeGe, FeSi and Cr₃Si lay about 0.1 to 0.2 eV per atom above measured ones, but those of Pt's alloys with Cr or Fe (CrPt₃, FePt, FePt₃ and Fe₃Pt) lay about as far below."], "caution": "Some of these results are doubtful; see the notes after them.", "structure": {"cell": {"a": 3.345, "b": 5.152, "c": 5.684}, "sites": [["Co", "2a", 0, 0.2386, 0], ["Co", "2a", 0, 0.7635, 0.0959], ["As", "2a", 0, 0.5524, 0.7151], ["P", "2a", 0, 0.0501, 0.3827]], "relaxed_in": "r²SCAN", "before_relaxation": {"source": "a calculated one from the Open Quantum Materials Database", "space_group": "Pmn2_1", "cell": {"a": 3.34, "b": 5.236, "c": 5.642}, "sites": [["Co", "2a", 0, 0.234, 0], ["Co", "2a", 0, 0.7631, 0.1093], ["As", "2a", 0, 0.5543, 0.7212], ["P", "2a", 0, 0.0519, 0.3923]]}}, "values": {"formation_energy_eV_per_atom": -0.331, "energy_above_hull_meV_per_atom": 76, "cohesive_energy_eV_per_atom": 4.26, "band_gap_eV": 0.0, "states_at_fermi_level_per_eV_per_atom": 0.32, "unenhanced_sommerfeld_coefficient_mJ_per_K2_per_mol_of_atoms": 0.75, "density_g_per_cm3": 7.59, "volume_Å3_per_atom": 12.24, "magnetic_order": "ferromagnetic", "kind_of_order_is_decided_in_this_method": true, "net_moment_μB_per_formula_unit": 0.63, "dimensions_of_bonding": 3, "is_polar": true, "nearest_neighbours_Å": {"Co–P": 2.2, "Co–As": 2.29}, "neighbours": {"Co1": "3 As (1 at 2.29 and 2 at 2.33 Å), 3 P (2 at 2.34 and 1 at 2.38 Å) and 4 Co (1 at 2.51, 1 at 2.76 and 2 at 2.84 Å) [CoAs₃P₃ octahedron, angles 73 to 104°]", "Co2": "3 P (1 at 2.20 and 2 at 2.28 Å), 3 As (1 at 2.42 and 2 at 2.43 Å) and 4 Co (1 at 2.51, 1 at 2.76 and 2 at 2.84 Å) [CoP₃As₃ octahedron, angles 73 to 104°]", "As": "6 Co at 2.29 to 2.43 Å", "P": "6 Co at 2.20 to 2.38 Å"}, "lowest_mixture_of_other_formulas": [{"formula": "Co2P", "space_group": "Fm-3m", "share_of_atoms": 0.5, "formation_energy_eV_per_atom": -0.455, "structure_is_by_analogy": true}, {"formula": "CoAs3", "space_group": "Im-3", "share_of_atoms": 0.333, "formation_energy_eV_per_atom": -0.285, "structure_is_from": "the Materials Project"}, {"formula": "CoP", "space_group": "Pnma", "share_of_atoms": 0.167, "formation_energy_eV_per_atom": -0.505, "structure_is_from": "the Materials Project"}], "energy_above_that_mixture_meV_per_atom": 76}, "notes_on_the_results": {"notes": ["Through its 3 As and 3 P, each Co shares faces with 2 Co, edges with 6 Co, and corners with 12 Co (Co–P/As–Co 121 to 134°).", "The formation energy is relative to ferromagnetic fcc Co (lower in r²SCAN than its usual form), black As (not its usual form) and black P (measured enthalpies usually start from red P or else from white P, which lies higher).", "The Co₂P in the mixture lies 50 meV per atom below a measured form, which is in space group Pnma (COD 9009202).", "DFT often gives a metal weak moments that the real one lacks, so this one's may not be real."]}, "run_times": {"relaxation_and_ground_state": ["The learned potential PET-OMat, first guess at the structure, which DFT may not use (8 atoms): 8 s on 4 vCPUs (Intel Xeon).", "r²SCAN single point, 7 runs (8 atoms): from 14 s (320 k-points, light settings) to 47 s (1,024 k-points) on 4 vCPUs (Intel Xeon), summing to 3.1 min.", "r²SCAN single point, 15 runs (spin-polarised): from 11 s (16 atoms, 160 k-points, light settings) to 92 s (16 atoms, 8×8×8 k-mesh) on 16 vCPUs, summing to 7.6 min.", "r²SCAN relaxation, 13 runs: from 19 s (8 atoms, 400 k-points, 7 steps) to 92 s (16 atoms, 6×6×6 k-mesh, spin-polarised, 7 steps) on 16 vCPUs, summing to 12 min.", "r²SCAN single point, 3 runs (8 atoms, 320 k-points, spin-polarised, light settings): 81 s to 3.1 min each on 4 vCPUs, summing to 6.6 min.", "r²SCAN single point with band energies (8 atoms, 1,024 k-points, bands at 360 k-points, spin-polarised): 68 s on 16 vCPUs (Intel Xeon).", "Together these used 6.2 vCPU-hours."]}}